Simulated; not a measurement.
{"formula": "InVO4", "space_group": "C2/m", "property": "a calculation that gave no result", "of": {"calculation": "a core-hole calculation", "settings": {"element": "V", "functional": "hse06"}}, "method": {"name": "a core-hole calculation in HSE06, for the crystal as relaxed in r²SCAN", "program": "dft"}, "notes": ["The remaining notes are on the crystal's structure and ground state.", "A crystal with this formula and space group has been made, but this one began from another, predicted structure, and needn't have the same arrangement of atoms.", "In our tests on thirteen oxides of pentavalent V, the gap in r²SCAN was from 13% narrower than the measured one to 30% wider, and more often wider."], "structure": {"cell": {"a": 12.863, "b": 3.71, "c": 6.873, "beta": 106.64}, "sites": [["In", "4i", 0.1948, 0, 0.2923], ["V", "4i", 0.0944, 0, 0.7224], ["O", "4i", 0.0439, 0, 0.3523], ["O", "4i", 0.1299, 0, -0.0266], ["O", "4i", 0.2397, 0, 0.6473], ["O", "4i", 0.3824, 0, 0.3101]], "relaxed_in": "r²SCAN", "starting_structure": "a guess, made by putting other elements into a known structure and scaling its cell"}, "ground_state": {"method": "r²SCAN", "program": "dft", "energy_above_hull_meV_per_atom": 112, "magnetic_order": "none"}, "notes_on_the_results": {"notes": ["The DFT code gave no binding energy, since with the hole the supercell's moments or occupations changed by more than it allows for a hole.", "The remaining notes are on the crystal's structure and ground state.", "The crystal lies 112 meV per atom above another structure of this formula, a measured one (COD 2106117) in space group Cmcm."]}, "run_times": {"this_calculation": ["HSE06 single point (12 atoms, 60 k-points): 16 s on 16 vCPUs (Intel Xeon).", "r²SCAN DFPT permittivity and Born charges with their ground state (12 atoms, 135 k-points, further k-points of its own for the field's response): 10 s on 16 vCPUs (AMD EPYC).", "pydefect, image-charge correction: 1 s on 4 vCPUs (Intel Xeon).", "HSE06 ΔSCF core-level binding energy from a ground state and a spin-polarised core-hole run, with its final state rejected (72 atoms, 9 k-points): 44 min on 32 vCPUs (Intel Xeon).", "Together these used 24 vCPU-hours."]}}